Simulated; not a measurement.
{"formula": "LiY2AgSe4", "space_group": "P2/m", "property": "refractive index and optical absorption", "method": {"name": "r²SCAN by independent particles, moved to HSE06's gap, without excitons, local fields, phonons or spin–orbit coupling", "program": "dft", "known_error": "In our tests on 54 crystals with direct gaps over 1.2 eV, it missed the refractive index measured below the gap by 3% on average, while Abbe numbers were about a quarter too high, and absorption near the edge was often only half the measured."}, "notes": ["The onsets share the error of HSE06's gap. In our tests on 80 compounds of Cu or Ag, HSE06 missed the measured gap by 0.35 eV on average, and was usually too narrow.", "Coordinates of k are in the reciprocal axes of the conventional cell.", "The remaining notes are on the crystal's structure and ground state.", "r²SCAN puts Cu's and Ag's filled d levels too high, so such a compound's gap is typically 0.6 to 1.1 eV too narrow, and can close."], "values": {"refractive_index_at_long_wavelengths": 2.57, "electronic_permittivity": 6.6, "refractive_index_at_589_nm": 2.77, "refractive_index_at_589_nm_by_polarisation": {"perpendicular to the bc plane": 2.67, "along c": 2.81, "along b": 2.81}, "birefringence_at_long_wavelengths": 0.096, "birefringence_at_589_nm": 0.141, "abbe_number": null, "onset_of_direct_absorption_at_1_per_μm_eV": 2.95, "onset_above_band_gap_eV": 0.6, "onset_of_direct_absorption_at_10_per_μm_eV": 3.28, "direct_absorption_at_589_nm_per_μm": 0, "efficiency_of_an_ideal_solar_cell_0.5_μm_thick_by_direct_absorption_percent": 4.7}, "structure": {"cell": {"a": 6.941, "b": 4.108, "c": 7.112, "beta": 110.13}, "sites": [["Li", "1a", 0, 0, 0], ["Ag", "1f", 0, 0.5, 0.5], ["Y", "1e", 0.5, 0.5, 0], ["Y", "1g", 0.5, 0, 0.5], ["Se", "2m", 0.2527, 0, 0.7531], ["Se", "2n", 0.2528, 0.5, 0.2477]], "relaxed_in": "r²SCAN", "starting_structure": "a calculated one from the Alexandria database"}, "ground_state": {"method": "r²SCAN", "program": "dft", "energy_above_hull_meV_per_atom": 22, "magnetic_order": "none"}, "notes_on_the_results": {"notes": ["Every transition is moved up by 0.49 eV, which makes the least direct gap 2.64 eV, as in HSE06. The band gap in HSE06 is 2.35 eV, and without phonons nothing is absorbed between the two.", "The transition across r²SCAN's least direct gap, at a point near k = (0.07, 0, −0.23), is weak: its Kane energy 2|p|²/m is 0.02 eV, as a mean over polarisations. The first transition at that point whose mean Kane energy is 1 eV or more lies 1.17 eV higher.", "Direct absorption that is under 1 per μm, but can still matter in a thick piece, begins at the least direct gap of 2.64 eV.", "Some polarisation reaches 1 per μm at 2.82 eV, and at 3.08 eV all of them do, a spread of 0.26 eV. The first polarisation lies along b and the last at 50° from c, 90° apart.", "Up to 10 eV, the mean ε₂, smoothed by 0.1 eV, has peaks of 7.8 at 4.2 eV and 11 at 6.3 eV.", "The mean index rises by 0.1897 from 656 to 486 nm, for an Abbe number of 9.3, which doesn't count, since the crystal absorbs at or near those wavelengths.", "Sunlight (AM1.5G) offers 8.2 mA/cm² above the band gap of 2.35 eV, of which a film 500 nm thick on a mirror, with no reflection at its front, absorbs 2.5 by direct transitions. With only the radiative loss of a perfect absorber with that gap, a film's efficiency would be 4.7%."]}, "run_times": {"this_property": ["HSE06 single point with band energies (8 atoms, 54 k-points, bands at 9 k-points): 25 s on 16 vCPUs (Intel Xeon).", "r²SCAN single point with independent-particle optics (8 atoms, 96 k-points, 24-point k-mesh for the optics, 100 bands, k·p interpolation between the k-points): 95 s on 4 vCPUs (Intel Xeon).", "r²SCAN single point with independent-particle optics (8 atoms, 96 k-points, 1 k-point for the optics, 25 empty bands): 33 s on 4 vCPUs (Intel Xeon).", "Together these used 15 vCPU-minutes."]}}